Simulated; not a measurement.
{"what": "Modifying a surface, as before an etch: added HCl, on bare amorphous Al₂O₃", "coverage": "1 HCl molecule in the cell, which is 0.9 per nm²", "series": "The coverage changes, through 1, 3, 6, 8, 11 and 16 in the cell.", "method": "Plane-wave PAW DFT in our DFT code, with a smooth cutoff centred on 570 eV, a Γ-centred 2×2 mesh, a dipole correction, and Gaussian smearing of 0.02 eV, extrapolated to zero. Slabs and gases were relaxed in r²SCAN+rVV10. RPBE, rev-vdW-DF2 and HSE06 are single points on the r²SCAN+rVV10 structures and lattice, and of those only rev-vdW-DF2 has dispersion. The cell keeps the untreated lattice, so a modified layer can be strained. Energies have no zero-point, thermal or spin–orbit terms, and none is a barrier. Each slab's energy had a search for lower electronic states, spin-polarised ones included (a lighter one in HSE06). Each gas is the lowest of a few shapes, in each functional's own lowest spin, which needn't be the measured ground state.", "starting_surface": "Al₃₆H₆O₅₇, over 110.9 Å². The slab was cut from a glass that the learned potential PET-MAD-S 1.6 quenched from the melt, and that r²SCAN+rVV10 relaxed to zero stress. Its lower part is held, and carries three split water molecules. That potential placed the water, and annealed the slab, and r²SCAN+rVV10 then chose among several forms. This is one patch of 1.1 nm² of one glass, whose sites differ from each other and from other patches'.", "search": "Basin hopping with short anneals, on the learned potentials PET-MAD-XS and PET-MAD-S (1.6), which have no spin, tried 4,792 structures, with the added atoms on the surface, in its bonds and beneath it. The lowest structures with other added elements were also tried here, first on a learned potential. The surface's own atoms could move, but none was added or lost. A structure didn't count if a molecule had come off (but for a hydride that hydrogen bonds hold), if two like added atoms had bonded, if one lay among the held atoms, or if it stood over 6 Å above the starting top. DFT calculated 16 of them and relaxed 7, with PET-MAD-S choosing the optimiser's steps. The lowest in this cell needn't be the real surface's form, nor one that it can reach.", "known_errors": "This surface's values haven't been checked against measurements. On elemental metals, r²SCAN+rVV10 overbound 14 measured adatoms by a mean 12% of their bonds (0.41 eV), and RPBE erred by 5%. Against nine measured enthalpies of reactions among main-group gases, the bare electronic energies were off by a mean 2% (0.16 eV) in r²SCAN+rVV10, 8% in RPBE, 5% in rev-vdW-DF2 and 2% in HSE06. Against four of tungsten's fluorides, which also lack spin–orbit coupling, r²SCAN+rVV10 overbound by a mean 7% (0.9 eV). Removal energies haven't been checked against measurements, and aren't etch rates. They can jump by several eV between coverages, with how well the hole heals. Of about 1,600 whose remaining atoms another calculation also reached, a fifth were over 10% lower with the rest in its lowest known form. RPBE's removal energies can be far below the others'. In one test each on Si, TiN and HfO₂, relaxing the slabs in RPBE at its own volume raised them by 1, 5 and 19% (up to 0.65 eV), which closed under a fifth of that difference. A second search, twice as hard and from another seed, ended over 0.05 eV a cell above or below the first in 3 of 78 plain overlayers, and in 33 of 76 rebuilt layers. Those 33 differed by a median 3% of the mean reaction energy (0.04 eV), and four by over 10%. On the same structures and one k-point, VASP differed from our DFT code by a mean 0.7% in both 173 reaction energies (0.01 eV) and 100 removal energies (0.03 eV). Lower structures can still have been missed. A rebuilt layer's shift of levels depends on the structure that its search ended in, which all the methods share. In 76 such layers a second search moved it by a mean 22% (0.24 eV) in r²SCAN+rVV10, and by up to 2 eV, with a change of sign. It moved 78 plain overlayers' shifts by a mean 4%, and seven of those by 0.05 to 0.5 eV.", "lowest_structure_in_r²SCAN+rVV10": "Back bonds broken in the cell: 1. Added atoms that lie beneath a neighbour, other than H on N, O or a halogen: 0. Still whole: 0 of the 1 HCl. New bonds among the surface's own atoms: 2 Al–O.", "reaction_energies_eV (negative is downhill)": [{"reaction": "HCl(g) → HCl(surface, split or whole)", "mean_from_the_starting_surface": {"r²SCAN+rVV10": -2.59, "RPBE": -2.06, "rev-vdW-DF2": -2.42, "HSE06": -2.33}, "methods_on_its_sign": "they agree"}], "the_modified_layer": {"about": "All in r²SCAN+rVV10, as means over each group. For the surface's own atoms, two numbers are the values before and after the modification. Bonds are judged by distance. A back bond joins two of the starting surface's atoms, other than H and terminal groups, and counts as broken once it's 25% longer or another atom has gone into it. ICOHP (more negative for a stronger covalent bond, and not a bond energy) and the bond order ICOBI come from our DFT code's own, still provisional projection, and compare only between bonds of the same elements. Bader's charges are left out where their basins are in doubt. Löwdin's depend on the projection, and show only trends.", "added_atoms": [{"atoms": "1 Cl, bonded to 1 Al", "height_over_those_Å": 1.94, "Bader_charge_e": -0.85, "Löwdin_charge_e": -0.33, "Cl–Al": {"length_Å": 2.103, "ICOHP_eV": -7.61, "ICOBI": 0.91}}, {"atoms": "1 H, bonded to 1 O", "height_over_those_Å": 0.91, "Bader_charge_e": 0.62, "Löwdin_charge_e": 0.44, "H–O": {"length_Å": 0.959, "ICOHP_eV": -9.24, "ICOBI": 0.8}}], "lowest_and_highest_added_atom_over_the_starting_top_Å": [0.66, 1.67], "mean_distance_to_the_nearest_like_added_atom_Å": {"Cl": 10.36, "H": 10.36}, "the_surface's_atoms": [{"atoms": "1 Al, bonded to 1 Cl of the added atoms", "rise_Å": 0.94, "Bader_charge_e": [2.56, 2.56], "change_of_Löwdin_charge_e": -0.13, "back_bonds_an_atom": {"before": 4.0, "kept": 3.0, "broken": 1.0}, "kept_back_bonds": {"to": "O", "length_Å": [1.725, 1.772], "ICOHP_eV": [-6.67, -5.71], "ICOBI": [0.629, 0.542]}}, {"atoms": "1 O, bonded to 1 H of the added atoms", "rise_Å": -0.25, "Bader_charge_e": [-1.68, -1.48], "change_of_Löwdin_charge_e": 0.13, "back_bonds_an_atom": {"before": 2.0, "kept": 2.0}, "kept_back_bonds": {"to": "Al", "length_Å": [1.719, 1.856], "ICOHP_eV": [-7.38, -5.24], "ICOBI": [0.769, 0.461]}}], "broken_back_bonds_in_the_cell": 1}, "levels_eV": {"about": "The edges are the highest filled and lowest empty levels on the mesh, from the vacuum over the top face. The whole slab's are often states of its untreated back, so the upper half's take only levels with a third or more of their weight above about the starting slab's middle, and can jump by 1 eV or more as a level crosses that share. They are a thin slab's, which may be surface states, and aren't the bulk's ionisation energy or electron affinity.", "edges": {"r²SCAN+rVV10": {"before": {"whole_slab": [-7.21, -2.87], "upper_half": [-7.21, -2.87]}, "after": {"whole_slab": [-7.5, -3.08], "upper_half": [-7.5, -3.08]}}, "HSE06": {"before": {"whole_slab": [-8.04, -2.64], "upper_half": [-8.04, -2.64]}, "after": {"whole_slab": [-8.29, -2.88], "upper_half": [-8.29, -2.88]}}}, "rise_of_the_vacuum_level_over_the_held_atoms'_potential": {"r²SCAN+rVV10": 0.29, "RPBE": 0.3, "rev-vdW-DF2": 0.27, "HSE06": 0.3}}, "other_structures": {"others_that_r²SCAN+rVV10_relaxed_to_within_0.01_to_0.2_eV_a_cell": 2, "some_with_other_sites_or_bonds (which needn't be the next lowest)": [{"r²SCAN+rVV10_energy_above_this_one_eV_a_cell": 0.16, "added_atoms": "1 Cl bonded to 1 Al; 1 H bonded to 1 O. Broken bonds of the surface's own: 0. New ones: 3."}]}, "structure": {"about": "Relaxed in r²SCAN+rVV10, in Cartesian Å, and without its 57 deepest atoms.", "cell": [[10.363, 0.0, 0.0], [-0.074, 10.699, 0.0], [0.0, 0.0, 30.0]], "added": ["Cl 10.04 2.42 13.76", "H 9.09 6.95 12.76"], "others": ["O 8.84 6.81 11.84", "Al 9.25 2.55 11.82", "O 8.61 4.15 11.41", "O 8.45 1.13 11.26", "Al 7.61 5.60 11.09", "O 0.96 8.01 11.05", "O 3.38 9.90 10.91", "O 6.04 4.65 10.90", "O 3.44 6.70 10.87", "O 6.43 7.05 10.85", "O 3.04 3.90 10.83", "Al 2.61 8.35 10.66", "O 6.26 9.85 10.60", "Al 10.13 6.88 10.54", "O 0.56 5.32 10.54", "O 5.09 1.80 10.48", "O 0.06 2.72 10.43", "Al 5.04 6.05 10.37", "Al 2.28 5.33 10.36", "Al 4.84 0.04 10.34", "Al 7.83 0.01 10.21", "Al 6.90 8.36 9.84", "O 8.56 9.11 9.83", "Al 9.61 4.24 9.83", "Al 3.59 2.65 9.82", "Al 6.06 3.26 9.79", "O 8.61 5.95 9.55", "O 0.84 10.36 9.54", "Al 0.67 1.40 9.52", "O 2.42 1.53 9.19", "O 7.70 3.16 9.16", "Al 10.12 9.14 8.95", "O 2.61 8.55 8.84", "O 4.64 3.50 8.68", "Al 2.58 10.39 8.67", "O 5.20 5.98 8.65", "O 0.12 7.38 8.65", "O 2.44 5.63 8.58", "O 4.44 10.56 8.54", "O 7.27 0.46 8.53", "O 9.84 1.40 8.20", "O 6.34 8.42 8.14"]}, "beyond_DFT": {"method": "The RPA is exact exchange and the random-phase approximation's correlation on PBEsol's orbitals, in our DFT code, as single points without spin on the r²SCAN+rVV10 structures, and rSE adds renormalised single excitations. The slabs have one shifted k-point, or 2×2 where that needed a large correction, and 10 Å or more of vacuum, and the response a cutoff of 200 eV, with our DFT code's own corrections for the mesh and that cutoff. A 2×2 mesh moved three such energies by at most 2%, and six with large corrections by 1 to 22% (about 0.02 eV at most). 400 eV moved three on Si(100) by about 1%. These values haven't been checked against measurements.", "k_mesh": "1×1", "reaction": "HCl(g) → HCl(surface, split or whole)", "mean_from_the_starting_surface_eV": {"RPA": -2.36, "RPA+rSE": -2.42}}, "run_times": ["r²SCAN+rVV10 relaxation of the starting surface in our DFT code, with other functionals' single points (99 atoms): 1,185 s on 16 vCPUs (Intel Xeon).", "r²SCAN+rVV10 relaxations of a gas in our DFT code, with other functionals' single points (2 atoms): 291 s on 8 vCPUs (AMD EPYC).", "relaxations with the treatment undone, on the learned potential PET-MAD-S (1.6): 42 s on 16 vCPUs (Intel Xeon 6975P-C).", "HSE06 single points in our DFT code, from r²SCAN+rVV10's states, 2 runs (99 to 101 atoms): 407 to 1,431 s each on 32 vCPUs (Intel Xeon).", "basin hopping on the learned potentials PET-MAD-XS and PET-MAD-S (1.6), 2 runs (101 atoms): 941 to 1,757 s each on 16 vCPUs (AMD EPYC, Intel Xeon).", "r²SCAN+rVV10 relaxations of a coverage's candidates in our DFT code, with other functionals' single points (101 atoms): 1,195 s on 16 vCPUs (AMD EPYC).", "relaxations with a learned potential, and not DFT, 2 runs (101 atoms): 1 to 2 s each on one shared H100.", "a look for atoms to remove, on the learned potential PET-MAD-S (1.6): 4 s on 16 vCPUs (Intel Xeon).", "the RPA on PBEsol's orbitals, in our DFT code, 3 runs (2 to 101 atoms): 12 to 41 s each on one H100."]}